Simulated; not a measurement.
{"formula": "GdAgGe", "space_group": "P-62m", "property": "sound speeds, the Debye temperature, and rough estimates of the thermal conductivity", "method": {"name": "Christoffel's equation for sound, starting from the crystal as relaxed in rev-vdW-DF2", "program": "VASP 6.6.1", "run_in": "rev-vdW-DF2", "by_quantity": ["Debye temperature, longitudinal speed of sound, transverse speed of sound: rev-vdW-DF2, from the elastic constants"], "in_general": "The elastic constants, from strained cells in the ground state's own method, give the speeds and the Debye temperature. Cahill's model gives the conductivity of a glass, and Slack's formula a rough one for the crystal, with no scattering calculated and the anharmonicity guessed from Poisson's ratio. In our test on 51 measured crystals, with r²SCAN's elastic constants, Slack's was typically off by a factor of 2.6, either way. The ground state's own program gives the stresses. Our own scripts fit the elastic constants to them, and apply the published formulas."}, "structure": {"cell": {"a": 7.182, "c": 4.227}, "sites": [["Gd", "3f", 0.4152, 0, 0], ["Ag", "3g", 0.7494, 0, 0.5], ["Ge", "1a", 0, 0, 0], ["Ge", "2d", "1/3", "2/3", 0.5]], "relaxed_in": "rev-vdW-DF2", "starting_structure": "a measured one from the Crystallography Open Database"}, "values": {"longitudinal_sound_speed_of_a_polycrystal_in_km/s": 4.09, "shear_sound_speed_of_a_polycrystal_in_km/s": 2.34, "Debye_mean_of_the_sound_speeds_in_km/s": 2.59, "highest_sound_speed_in_any_direction_in_km/s": 4.26, "lowest_sound_speed_in_any_direction_in_km/s": 2.09, "acoustic_impedance_of_a_polycrystal_in_MRayl": 36.5, "Debye_temperature_from_the_elastic_constants_in_K": 280, "least_lattice_thermal_conductivity_at_300_K_by_Cahill's_model_in_W/(m_K)": 0.61, "lattice_thermal_conductivity_at_300_K_by_Slack's_formula_in_W/(m_K)": null}, "notes_on_the_results": {"notes": ["Sound, from the elastic constants by VASP's rev-vdW-DF2: in a polycrystal 4.09 km/s lengthwise and 2.34 in shear, from a bulk modulus of 84.0 GPa, a shear modulus of 48.9 GPa and a density of 8.91 g/cm³. Its acoustic impedance is 36.5 MRayl.", "The three waves' speeds in km/s are 3.92, 2.62 and 2.24 along a; 3.99, 2.62 and 2.62 along c. Over all directions they range from 2.09 to 4.26.", "Debye temperature: 280 K, from a mean speed of 2.59 km/s, which is over the single crystal's directions and weights the slowest waves most.", "Cahill's model gives 0.61 W/(m K) at 300 K for the conductivity that its lattice would have as a glass, which is roughly the least that it could have.", "In rev-vdW-DF2 it is a metal, whose electrons carry and scatter heat, so Slack's estimate is left out."]}, "run_times": {"this_calculation": ["The learned potential PET-OMat, finite-difference Hessian to precondition DFT's relaxation, 5 runs (9 atoms): 8 to 10 s each on 4 vCPUs (Intel Xeon), summing to 46 s.", "VASP, rev-vdW-DF2 relaxation in a fixed cell for the elastic constants, 5 runs (9 atoms, 896 k-points, spin-polarised): from 14 min to 2.5 h (both of those: 3 steps) on 16 vCPUs, summing to 5.0 h.", "Together these used 80 vCPU-hours."]}}